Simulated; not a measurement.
{"formula": "MnRh3H4", "space_group": "Pm-3m", "property": "orbital make-up of the electronic states", "method": {"name": "r²SCAN, with Löwdin's projections of the states", "program": "our DFT code", "known_error": "In our tests on 61 crystals, our DFT code and VASP agreed within 0.05 eV on a centre and 1 point on a share nine times in ten, but another choice of orbitals often changes a share by 10 to 60% of itself, and typically moves a centre by 0.1 eV, or by 0.3 for an early metal's d and 0.7 for a metal's p."}, "notes": ["Our DFT code projects the states on free atoms' orbitals, made orthogonal by Löwdin's method, and our own script averages over energy, so counts and shares are approximate.", "A shell's centre is the mean energy of the middle 80% of its filled states, over all its element's atoms, and its marks are the means around their 10% and 90% points. Its count includes its share of the bonds, so a formally empty shell has one too.", "Energies are from the Fermi level, and states are counted down to −12 eV. A shell may have gaps between its marks, so its centre is a mean and needn't be a level. Weight in a distant band can pull a mark far out, and the centre too.", "Densities of states are of both spins, and are converged to about 5%, except beside narrow peaks and in dips. Those at the Fermi level are averaged over about 0.1 eV, so beside a steep edge they take in its tail.", "The rest of the states lies in shells that aren't named, such as most elements' outer s, or in no orbital, as between the atoms. Most metals' empty p shells aren't projected on, so their neighbours' counts and shares take in part of that weight.", "The remaining notes are on the crystal's structure and ground state.", "r²SCAN can give a metal moments that are too large, or that the real one lacks, and can choose the wrong order."], "values": {"filled_shells": {"Mn 3d": {"electrons_per_atom": 5.5, "centre_eV": -3.16, "lower_mark_eV": -5.7, "upper_mark_eV": -1.1}, "Rh 4d": {"electrons_per_atom": 8.4, "centre_eV": -2.79, "lower_mark_eV": -6.1, "upper_mark_eV": -0.9}, "H 1s": {"electrons_per_atom": 1.1, "centre_eV": -7.86, "lower_mark_eV": -9.3, "upper_mark_eV": -4.7}}, "states_at_the_fermi_level_per_eV_per_atom": 0.24, "mean_states_per_eV_per_atom_in_ranges_from_the_fermi_level": {"−1.5 to 0 eV": 0.65, "−0.3 to 0 eV": 0.31, "0 to 0.3 eV": 0.22, "0 to 1.5 eV": 0.32}, "shares_at_the_fermi_level_percent": {"Rh 4d": 81, "H 1s": 6, "Mn 3d": 5, "the rest": 8}, "states_at_the_fermi_level_per_eV_per_atom_of_its_element": {"Mn 3d": 0.099, "Rh 4d": 0.51, "H 1s": 0.027}}, "structure": {"cell": {"a": 4.013}, "sites": [["Mn", "1a", 0, 0, 0], ["Rh", "3c", 0, 0.5, 0.5], ["H", "1b", 0.5, 0.5, 0.5], ["H", "3d", 0.5, 0, 0]], "relaxed_in": "r²SCAN", "starting_structure": "a calculated one from the Alexandria database"}, "ground_state": {"method": "r²SCAN", "program": "our DFT code", "energy_above_hull_meV_per_atom": 0, "magnetic_order": "ferromagnetic"}, "notes_on_the_results": {"notes": ["Within 1.5 eV of the Fermi level the density of states, per eV and atom and averaged over about 0.1 eV, is highest (1.17) at −1.15 eV. Within 1.5 eV of the Fermi level it is lowest (0.21) at +0.15 eV."]}, "run_times": {"this_property": ["Our DFT code, r²SCAN single point with density of states (8 atoms, 9×9×9 k-mesh, 16×16×16 k-mesh for the density of states, spin-polarised): 40 s on 4 vCPUs (Intel Xeon)."]}}